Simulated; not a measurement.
{"formula": "IrWSe4", "space_group": "Cm", "property": "refractive index and optical absorption", "method": {"name": "r²SCAN+rVV10 by independent particles, moved to HSE06's gap, without excitons, local fields, phonons or spin–orbit coupling", "program": "dft", "known_error": "We have no test on magnets, and in our tests on 54 other crystals with direct gaps over 1.2 eV, it missed the refractive index measured below the gap by 3% on average."}, "notes": ["Spin–orbit coupling, which is left out, may change the gap and this spectrum.", "The onsets share the error of HSE06's gap. In our one test on a magnet of a 4d or 5d metal HSE06's gap was about 2 eV wider than the measured one, and in 44 magnetic insulators of 3d metals it missed by 0.7 eV on average.", "The remaining notes are on the crystal's structure and ground state.", "Without a U, the gap in r²SCAN+rVV10 of a compound with moments on an open d shell can be several times too narrow.", "With spin–orbit coupling a gap in r²SCAN+rVV10 is usually too narrow, so it needn't be nearer the real one than the gap without.", "The magnetic orders were compared without spin–orbit coupling, which is strong on W, and can change which is lowest.", "r²SCAN+rVV10 can choose the wrong magnetic order, or give one to a crystal that really has none."], "caution": "Some of these results are doubtful; see the notes after them.", "structure": {"cell": {"a": 12.803, "b": 3.531, "c": 5.861, "beta": 101.93}, "sites": [["Ir", "2a", 0, 0, 0], ["W", "2a", 0.4957, 0, 0.5969], ["Se", "2a", 0.1033, 0, 0.4168], ["Se", "2a", 0.3962, 0, 0.1508], ["Se", "2a", 0.635, 0, 0.9426], ["Se", "2a", 0.8585, 0, 0.6381]], "relaxed_in": "r²SCAN+rVV10", "starting_structure": "a calculated one from the Alexandria database"}, "values": {"refractive_index_at_long_wavelengths": 3.53, "electronic_permittivity": 12.4, "refractive_index_at_589_nm": 3.86, "refractive_index_at_589_nm_by_polarisation": {"nearly perpendicular to the bc plane": 3.17, "at 11° from b": 4.17, "at 11° from c": 4.15}, "birefringence_at_long_wavelengths": 0.8, "birefringence_at_589_nm": 1.007, "abbe_number": null, "onset_of_direct_absorption_at_1_per_μm_eV": 1.31, "onset_above_band_gap_eV": 0.08, "onset_of_direct_absorption_at_10_per_μm_eV": 1.38, "direct_absorption_at_589_nm_per_μm": 14, "efficiency_of_an_ideal_solar_cell_0.5_μm_thick_by_direct_absorption_percent": 30.5}, "ground_state": {"method": "r²SCAN+rVV10", "program": "dft", "energy_above_hull_meV_per_atom": 101, "magnetic_order": "antiferromagnetic"}, "notes_on_the_results": {"notes": ["Every transition is moved up by 0.66 eV, which makes the least direct gap 1.29 eV, as in HSE06. The band gap in HSE06 is 1.23 eV, and without phonons nothing is absorbed between the two.", "The transition across r²SCAN+rVV10's least direct gap is weak: its Kane energy 2|p|²/m is 0.19 eV, as a mean over polarisations. The first transition at that point whose mean Kane energy is 1 eV or more lies 1.82 eV higher. But absorption is strong just above that gap, so the transition across the least direct gap doesn't describe the edge.", "Some polarisation reaches 1 per μm at 1.29 eV, and at 1.39 eV all of them do, a spread of 0.10 eV. The first polarisation lies at 21° from b and the last nearly perpendicular to the bc plane, 90° apart.", "Up to 8 eV, the mean ε₂, smoothed by 0.1 eV, has peaks of 5.8 at 1.5 eV, 13 at 3.9 eV and 12 at 5.3 eV.", "Light of 589 nm lies above the direct gap, so the index there is the real part of a complex one, which we haven't tested and which can change fast with the wavelength. The mean index rises by 0.1156 from 656 to 486 nm, for an Abbe number of 24.7, which doesn't count, since the crystal absorbs at or near those wavelengths.", "Sunlight (AM1.5G) offers 38.8 mA/cm² above the band gap of 1.23 eV, of which a film 500 nm thick on a mirror, with no reflection at its front, absorbs 35.7 by direct transitions. With only the radiative loss of a perfect absorber with that gap, a film's efficiency would be 30.5%. That is as uncertain as the absorption near the edge.", "The shift exceeds the gap that it corrects, so the strength of the absorption near the edge is uncertain. Where that absorption is strong, the index is uncertain too, even at long wavelengths. In a magnet one shift for all transitions is crude, and those within an ion's own shell, which colour many such crystals, are missing. Local fields would lower the index and the absorption most for light polarised perpendicular to its layers. In our tests on four layered semiconductors, that index less the one within the layers was 0.2 to 0.6 too high, so a large birefringence may be half the real one, and a small one many times too small or of the wrong sign. If p, d or f levels of Ir and W form a band edge, spin–orbit coupling mixes them, which can brighten a weak or forbidden transition, though not one that parity forbids, and can shrink the spread between polarisations.", "HSE06 can hold up moments and open a false gap in a compound of a 4d or 5d metal that is really a metal, as many ruthenates and molybdates are."]}, "run_times": {"this_property": ["HSE06 single point with band energies (12 atoms, 36 k-points, bands at 11 k-points, spin-polarised): 66 s on 16 vCPUs (AMD EPYC).", "r²SCAN+rVV10 single point with independent-particle optics (12 atoms, 180 k-points, 165 bands, k·p interpolation between the k-points, spin-polarised): 2.0 min on 16 vCPUs (AMD EPYC).", "r²SCAN+rVV10 single point with independent-particle optics (12 atoms, 180 k-points, 1 k-point for the optics, 38 empty bands, spin-polarised): 88 s on 16 vCPUs (AMD EPYC).", "Together these used 73 vCPU-minutes."]}}